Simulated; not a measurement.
{"formula": "Ba2ZnF6", "space_group": "I4/mmm", "property": "relaxed structure and formation energy", "method": {"name": "r²SCAN", "program": "dft", "known_error": "On oxides and halides in our tests, it missed measured formation enthalpies by 0.07 eV per atom and volumes by 1% on average. Its competing phases and elements may have used one too. Put on one zero, their energies agreed within 0.13 meV per atom in nine of ten, but about one magnetic run in fifty ended in another state."}, "notes": ["A learned potential took the relaxation's first steps, and DFT finished it. No distortion of lower symmetry was looked for, except any that an order of spins or orbitals brings, so the crystal may be unstable against one.", "The hull is built from a list of measured and predicted phases of these elements, in the same method. Most of those were relaxed by a learned potential and then loosely by DFT, which in a few left the potential's cell as it was.", "A label such as F1 counts that element's sites, in the structure's order.", "The formation energy is relative to bcc Ba, hcp Zn and F₂ molecules.", "The gap of a halide in r²SCAN is typically 25 to 35% too narrow, by our tests."], "structure": {"cell": {"a": 4.122, "c": 15.965}, "sites": [["Ba", "4e", 0, 0, 0.3496], ["Zn", "2a", 0, 0, 0], ["F", "4c", 0, 0.5, 0], ["F", "4d", 0, 0.5, 0.25], ["F", "4e", 0, 0, 0.1212]], "relaxed_in": "r²SCAN", "before_relaxation": {"source": "a calculated one from the Materials Project", "space_group": "I4/mmm", "cell": {"a": 4.2, "c": 16.339}, "sites": [["Ba", "4e", 0, 0, 0.3482], ["Zn", "2a", 0, 0, 0], ["F", "4c", 0, 0.5, 0], ["F", "4d", 0, 0.5, 0.25], ["F", "4e", 0, 0, 0.1206]]}}, "values": {"formation_energy_eV_per_atom": -3.664, "energy_above_hull_meV_per_atom": 4, "cohesive_energy_eV_per_atom": 4.87, "band_gap_eV": 5.71, "gap_is_direct": false, "least_direct_gap_eV": 6.77, "density_g_per_cm3": 5.56, "volume_Å3_per_atom": 15.07, "magnetic_order": "none", "dimensions_of_bonding": 3, "is_polar": false, "nearest_neighbours_Å": {"Zn–F": 1.94, "Ba–F": 2.6}, "neighbours": {"Ba": "12 F (4 at 2.60, 4 at 2.95 and 4 at 3.16 Å) [BaF₁₂ cuboctahedron; 1 more F at 3.65 Å]", "Zn": "6 F (2 at 1.94 and 4 at 2.06 Å) [ZnF₆ octahedron]", "F1": "2 Zn at 2.06 Å (180° apart) and 4 Ba at 3.16 Å", "F2": "4 Ba at 2.60 Å", "F3": "1 Zn at 1.94 Å and 4 Ba at 2.95 Å"}, "shortest_distances_of_other_pairs_Å": {"Ba–Zn": 3.78}, "lowest_mixture_of_other_formulas": [{"formula": "Ba6Zn7F26", "space_group": "C2/m", "share_of_atoms": 0.619, "formation_energy_eV_per_atom": -3.351, "structure_is_from": "the Materials Project"}, {"formula": "BaF2", "space_group": "Fm-3m", "share_of_atoms": 0.381, "formation_energy_eV_per_atom": -4.183, "structure_is_from": "the Materials Project"}], "energy_above_that_mixture_meV_per_atom": 4}, "notes_on_the_results": {"notes": ["Through its 12 F, Ba shares faces with 5 Ba and 4 Zn, edges with 4 Ba, and corners with 8 Ba. Through its 6 F, Zn shares faces with 8 Ba, and corners with 4 Zn (Zn–F–Zn 180°).", "Another structure of this formula, one built by analogy with a form of Ba₂CuF₆, in space group Cmce, lies 5 meV per atom below the crystal, which counts as a tie, and has nearly the same volume.", "The relaxed crystal is itself among the listed phases, one from the Materials Project, and the Materials Project or the COD lists a sample in its space group.", "No moments survive from a start with parallel spins.", "The band gap is indirect, from the zone-boundary point k = (0.5, 0.5, 0) to Γ. The least direct gap lies at Γ. Here k is in the reciprocal axes of the conventional cell."]}, "run_times": {"relaxation_and_ground_state": ["r²SCAN single point, 2 runs (9 atoms): 7 s (64 k-points, spin-polarised) and 10 s (400 k-points) on 4 vCPUs (AMD EPYC).", "r²SCAN relaxation (9 atoms, 64 k-points, 6 steps): 9 s on 4 vCPUs (AMD EPYC).", "r²SCAN single point with band energies, 2 runs (9 atoms, 64 k-points): 5 s (bands at 8 k-points) and 9 s (bands at 54 k-points) on 4 vCPUs (AMD EPYC).", "Together these used 2.7 vCPU-minutes."]}}